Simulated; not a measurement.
{"formula": "Rh2GaAl", "space_group": "Fm-3m", "property": "orbital make-up of the electronic states", "method": {"name": "r²SCAN, with Löwdin's projections of the states", "program": "our DFT code", "known_error": "In our tests on 61 crystals, our DFT code and VASP agreed within 0.05 eV on a centre and 1 point on a share nine times in ten, but another choice of orbitals often changes a share by 10 to 60% of itself, and typically moves a centre by 0.1 eV, or by 0.3 for an early metal's d and 0.7 for a metal's p."}, "notes": ["Our DFT code projects the states on free atoms' orbitals, made orthogonal by Löwdin's method, and our own script averages over energy, so counts and shares are approximate.", "A shell's centre is the mean energy of the middle 80% of its filled states, over all its element's atoms, and its marks are the means around their 10% and 90% points. Its count includes its share of the bonds, so a formally empty shell has one too.", "Energies are from the Fermi level, and states are counted down to −12 eV, or −17 for Ga 4s, Ga 4p and Al 3p. A shell may have gaps between its marks, so its centre is a mean and needn't be a level. Weight in a distant band can pull a mark far out, and the centre too.", "Densities of states are of both spins, and are converged to about 5%, except beside narrow peaks and in dips. Those at the Fermi level are averaged over about 0.1 eV, so beside a steep edge they take in its tail.", "The rest of the states lies in shells that aren't named, such as most elements' outer s, or in no orbital, as between the atoms. Most metals' empty p shells aren't projected on, so their neighbours' counts and shares take in part of that weight."], "values": {"filled_shells": {"Rh 4d": {"electrons_per_atom": 8.5, "centre_eV": -3.5, "lower_mark_eV": -6.0, "upper_mark_eV": -1.8}, "Ga 4s": {"electrons_per_atom": 0.9, "centre_eV": -8.62, "lower_mark_eV": -10.4, "upper_mark_eV": -5.6}, "Ga 4p": {"electrons_per_atom": 2.1, "centre_eV": -5.02, "lower_mark_eV": -8.1, "upper_mark_eV": -1.9}, "Al 3p": {"electrons_per_atom": 2.0, "centre_eV": -5.03, "lower_mark_eV": -9.2, "upper_mark_eV": -1.9}}, "states_at_the_fermi_level_per_eV_per_atom": 0.25, "mean_states_per_eV_per_atom_in_ranges_from_the_fermi_level": {"−1.5 to 0 eV": 0.2, "−0.3 to 0 eV": 0.2, "0 to 0.3 eV": 0.56, "0 to 1.5 eV": 0.45}, "shares_at_the_fermi_level_percent": {"Rh 4d": 66, "Ga 4p": 14, "Al 3p": 13, "Ga 4s": 1, "the rest": 6}, "states_at_the_fermi_level_per_eV_per_atom_of_its_element": {"Rh 4d": 0.33, "Ga 4s": 0.01, "Ga 4p": 0.14, "Al 3p": 0.13}}, "structure": {"cell": {"a": 5.977}, "sites": [["Rh", "8c", 0.25, 0.25, 0.25], ["Ga", "4a", 0, 0, 0], ["Al", "4b", 0.5, 0.5, 0.5]], "relaxed_in": "r²SCAN", "starting_structure": "a calculated one from the Open Quantum Materials Database"}, "ground_state": {"method": "r²SCAN", "program": "our DFT code", "energy_above_hull_meV_per_atom": 2, "magnetic_order": "none"}, "notes_on_the_results": {"notes": ["Within 1.5 eV of the Fermi level the density of states, per eV and atom and averaged over about 0.1 eV, is highest (0.79) at +0.25 eV. It stays above half of that from +0.12 to +0.93 eV. Within 1.5 eV of the Fermi level it is lowest (0.15) at −0.45 eV."]}, "run_times": {"this_property": ["Our DFT code, r²SCAN single point with density of states (4 atoms, 10×10×10 k-mesh, 19×19×19 k-mesh for the density of states): 10 s on 4 vCPUs (AMD EPYC)."]}}